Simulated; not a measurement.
{"molecule": "GeF3(OH)", "what": "The cross section and rate for the ionisation of trifluoro(hydroxy)germane by electrons, with its polarisability, in the gas", "formula": "HF3GeO", "ligands": {"OH": "hydroxo"}, "about": "Each species is calculated as one molecule in vacuum, in its lowest form found. Molecules are chosen to fill series, and some have never been made.", "series": ["The ions of MF3(OH), in the gas", "The ions of Ge(OH)X3, in the gas", "The ions of GeF3X, in the gas", "The ions of GeFₙ(OH), in the gas", "The ions of GeF₄₋ₙ(OH)ₙ, in the gas"], "method": {"structure": "The lowest form found of the neutral, a singlet, from starts that the learned potential OrbMol-v2 proposed. It was relaxed in ωB97X-D3(BJ), in PySCF.", "cross_section": "The binary-encounter-Bethe (BEB) model of Kim and Rudd (Phys. Rev. A 50, 3954), a formula with no fitted constant, on the binding and kinetic energies of Hartree–Fock orbitals from PySCF 2.15.1. Those are in def2-TZVP. The level with the largest share (99%) of the orbital that ωB97X-D3(BJ)'s ion lacks is moved to ωB97M-V's vertical ionisation energy, as is any that lies above that, and the others keep Hartree–Fock's energies, which are often too deep. The rates depend strongly on those levels, so they're rougher than the peak. It's the total over all the ions that a collision gives, but leaves out excitation followed by autoionisation. Orbitals of like energies are listed together. Atoms beyond Ne have that basis uncontracted, and SBKJC core potentials, after Huo and Kim (Chem. Phys. Lett. 319, 576). Ionisation from those cores is left out.", "on_G₀W₀'s_levels": "The same sum, on ωB97X-D3(BJ)'s orbitals in that basis, with their binding energies from PySCF's G₀W₀ (density-fitted, by analytic continuation), and with no level moved. Each estimates a band of the photoelectron spectrum, without spin–orbit coupling, though beyond about 20 eV a real band often breaks up into satellites. Levels that DFT puts deeper than 40 eV only keep DFT's energies, and are marked so. A level's make-up is Löwdin's, in the free atoms' orbitals.", "dipole_and_polarisability": "ωB97M-V without its VV10 term, in PySCF, with all electrons in x2c-TZVPPall and diffuse functions. The polarisability is the electronic part alone, from the dipole in small static fields."}, "checks_against_measurements": ["On 13 measured peak cross sections of main-group molecules (etchants, CO2 and halides of Si, Ga, Ge and Sn), BEB on Hartree–Fock's levels is off by a mean of 1.54 Å² (20.6%), and it misses the limits that were set beforehand (20% in values, 50% in their differences, and 85% of those with the right sign). Its mean signed error is -9.8%, and its largest is 3.71 Å². Its differences between related molecules are 38% off, and 10 of the 11 that are clearly not zero have the right sign. On those 13, BEB on G₀W₀'s levels is off by 22.7%, and misses the limits too. On 7 more (alcohols, oxides of nitrogen and C2H2), which are too few to judge, the two are off by 12.5% and 20.6%, or 16.1% and 19.5% with a rough value for SiMe4.", "The rates, and the cross sections away from the peak, aren't checked.", "On 240 measured photoelectron bands up to 20 eV, of 50 small closed-shell molecules with no metal (matched in order), G₀W₀ is off by a mean of 0.24 eV (1.6%) and at most 1.0 eV, which passes the limit of 3% that was set beforehand. On 58 measured first bands of closed shells, many with heavy atoms, G₀W₀ is off by a mean of 0.15 eV (1.3%) and at most 0.5 eV, which passes the limit of 3% that was set beforehand. Radicals' aren't checked.", "On 16 measured polarisabilities (of hydrides, halides, three metallocenes and OsO4), ωB97M-V is off by a mean of 0.31 Å³ (3.6%), which passes the limit of 6% that was set beforehand, as do its trends. It had no case like this one, so this counts as unchecked."], "vertical_ionisation_energy_eV": {"ωB97M-V": 13.6, "PBE0-D3(BJ)": 13.43, "r²SCAN-D4": 13.13, "B2GP-PLYP-D3(BJ)": 13.67, "CCSD(T)": 13.73}, "Hartree–Fock_orbitals_[binding_eV,kinetic_eV,electrons]": [[15.5, 62.1, 2, "moved to the ionisation energy"], [16.2, 64.2, 2], [17.9, 86.2, 6], [18.5, 79.8, 6], [19.6, 73.5, 4], [20.3, 60.5, 2], [22.8, 57.2, 2], [37.7, 71.8, 2], [43.5, 103.0, 6], [561.1, 794.4, 2], [716.1, 1013.4, 6]], "BEB_cross_section_Å²": {"15 eV": 0.0584, "20 eV": 0.571, "30 eV": 2.65, "50 eV": 5.02, "70 eV": 6.07, "100 eV": 6.58, "200 eV": 6.07, "500 eV": 4.02, "1000 eV": 2.56}, "its_peak": {"eV": 114, "Å²": 6.62}, "BEB_rate_coefficient_for_Maxwellian_electrons_m³_per_s": {"kT = 2 eV": {"value": 1.2e-17, "with_the_methods'_highest_and_lowest_ionisation_energies": [1.2e-17, 1.5e-17]}, "kT = 3 eV": {"value": 2.2e-16, "with_the_methods'_highest_and_lowest_ionisation_energies": [2.1e-16, 2.4e-16]}, "kT = 5 eV": {"value": 2.8e-15, "with_the_methods'_highest_and_lowest_ionisation_energies": [2.8e-15, 2.9e-15]}, "kT = 10 eV": {"value": 2.5e-14, "with_the_methods'_highest_and_lowest_ionisation_energies": [2.5e-14, 2.5e-14]}}, "on_G₀W₀'s_levels": {"G₀W₀_levels_[binding_eV,kinetic_eV,electrons,make-up]": [[13.9, 64.3, 2, "89% O 2p"], [14.7, 69.6, 2, "69% O 2p, 26% F 2p"], [15.8, 87.1, 6, "98% F 2p"], [16.3, 82.9, 4, "98% F 2p"], [16.6, 75.0, 2, "73% F 2p"], [17.8, 74.1, 4, "83% F 2p"], [18.8, 60.9, 2, "39% O 2p, 38% F 2p"], [21.1, 54.8, 2, "40% F 2p, 26% O 2p"], [32.8, 72.5, 2, "72% O 2s"], [37.6, 103.1, 6, "87% F 2s"], [524.5, 793.9, 2, "100% O 1s", "DFT's"], [674.2, 1012.9, 6, "100% F 1s", "DFT's"]], "BEB_cross_section_Å²": {"15 eV": 0.0528, "20 eV": 1.08, "30 eV": 3.5, "50 eV": 6.13, "70 eV": 7.23, "100 eV": 7.7, "200 eV": 6.98, "500 eV": 4.56, "1000 eV": 2.89}, "its_peak": {"eV": 108, "Å²": 7.72}, "BEB_rate_coefficient_for_Maxwellian_electrons_m³_per_s": {"kT = 2 eV": 2e-17, "kT = 3 eV": 3.5e-16, "kT = 5 eV": 4.1e-15, "kT = 10 eV": 3.3e-14}, "agreement": "Its first level, at 13.87 eV, is 2% above ωB97M-V's vertical ionisation energy. Its peak is 17% above that on Hartree–Fock's levels, and its rate at kT = 3 eV is 59% above theirs."}, "in_ωB97M-V": {"dipole_moment_D": 2.22, "mean_polarisability_Å³": 4.73}, "atoms_in_ωB97X-D3(BJ)_Å": "Ge 0.000 0.000 0.000; F -0.915 -1.310 0.602; F -0.859 0.718 -1.277; F 0.119 1.129 1.275; O 1.548 -0.493 -0.597; H 2.110 -0.917 0.060", "run_times": ["ωB97X-D3(BJ) relaxations of a neutral species, with its vibrations, and its single points in four functionals and with spin–orbit coupling, and its ions at that structure, its Hartree–Fock orbitals and its dipole in small fields, in PySCF (6 atoms): 301 s on 4 vCPUs (AMD EPYC).", "ωB97X-D3(BJ) single points of a neutral and its cation, with the neutral's Hartree–Fock orbitals and G0W0 levels, in PySCF (6 atoms): 49 s on 4 vCPUs (Intel Xeon)."]}